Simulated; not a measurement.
{"formula": "La3InO6", "space_group": "Cmc2_1", "property": "point defect", "of": {"defect": "Ni on In's site"}, "method": {"name": "HSE06 supercell at one k-point, with the atoms held where r²SCAN left them after a search in PBEsol, and corrected for its size", "program": "VASP 6.6.1, with our DFT code for the band gap and the permittivities, and pydefect 0.10.1 for the correction", "known_error": "Twelve levels of V to Ni in five semiconductors, none an oxide or halide, lay 0.2 eV too near the valence band on average and up to 0.75."}, "notes": ["Charges from +3 to −3 were calculated, in a supercell of 60 atoms whose images lie 9.6 Å apart. There, at one mean-value k-point, away from Γ, VASP relaxed 39 defect structures with PBEsol, and then, with r²SCAN, the best at each charge that the defect held. A relaxation stops, often at its first step in the second functional, once it is predicted to gain under 4 meV more in the first or 8 meV in the second, and that gain is counted. One that runs out of steps may have up to 50 meV left. The size correction (after Kumagai and Oba) uses a static permittivity of 17.3 to 18.4 by axis.", "Where Ni has a partly filled d or f shell, its levels are less sure, since its structures and spins come from semilocal functionals, and a hybrid too can misplace such a shell.", "Only the nearest neighbours are listed, so longer bonds may be left out.", "The remaining notes are on the crystal's structure and ground state.", "The gap in r²SCAN is typically 20 to 30% too narrow, by our tests."], "caution": "Some of these results are doubtful; see the notes after them.", "values": {"host_band_gap_eV": 4.28, "stable_charges": null, "transition_levels": [{"charges": "+1/-1", "above_valence_band_eV": null, "below_conduction_band_eV": null}, {"charges": "-1/-2", "above_valence_band_eV": 3.52, "below_conduction_band_eV": 0.76}]}, "structure": {"cell": {"a": 9.466, "b": 11.902, "c": 5.842}, "sites": [["La", "4a", 0, 0.1034, 0], ["La", "8b", 0.1958, 0.3934, 0.0432], ["In", "4a", 0, 0.314, 0.5678], ["O", "4a", 0, 0.2823, 0.2256], ["O", "4a", 0, 0.4681, 0.734], ["O", "8b", 0.1594, 0.0135, 0.2732], ["O", "8b", 0.1595, 0.2365, 0.7569]], "relaxed_in": "r²SCAN", "starting_structure": "a calculated one from the Alexandria database"}, "ground_state": {"method": "r²SCAN", "program": "our DFT code", "energy_above_hull_meV_per_atom": 29, "magnetic_order": "none"}, "notes_on_the_results": {"notes": ["VASP then ran HSE06 on eight of the defect's structures and on the perfect cell, with the atoms held. Those are the states that were stable in r²SCAN or might become so, with any other spin that lay lowest in PBEsol but that neither of the two could hold, and the hybrid hasn't tested any other charge. The valence-band top is the perfect cell's highest level, moved by r²SCAN's step from its k-point to the true top, and the gap of 4.3 eV is HSE06's by our DFT code.", "The study in r²SCAN has these doubts. At a charge of 0 the search missed a lower structure, that of the next charge, so its energy and levels aren't settled. That charge may be the lowest in mid-gap, so the energy there isn't settled. The hybrid ran only on its structures, so a level beside a charge of 0 isn't settled here either.", "As the Fermi level rises through the gap, the defect's charge seems to go from +1 to −1, then −2. (+1/−1) isn't settled, and came out 1.44 eV above the valence-band top and 2.83 eV below the conduction-band bottom. It takes more than one electron at once, but there the charge 0 lies 0.07 eV higher, so near that a negative U isn't shown. (−1/−2) lies 3.52 eV above the valence-band top and 0.76 eV below the conduction-band bottom.", "Counting from the valence-band top, the study from r²SCAN's energies, in the same gap, has (+2/+1) at 0.62 eV; (+1/−1) at 1.85 eV; (−1/−2) at 3.35 eV; (−2/−3) at 4.23 eV. Not all of that study's levels are settled.", "At a charge of −1, with two unpaired electrons and 86% of the atoms' spin on one Ni, it has 3 O at 1.85 to 1.89 Å, where In had 4 O at 2.03 to 2.09 Å (of which 1 O is now 3.17 Å away), and lies 0.4 Å off the site, and one O atom has moved 0.7 Å away from the defect's site. At a charge of −2, with one unpaired electron and 93% of the atoms' spin on one Ni, it has 3 O at 1.87 to 2.00 Å, where In had 4 O at 2.03 to 2.09 Å (of which 1 O is now 3.46 Å away), and lies 0.7 Å off the site, and one O atom has moved 0.8 Å away from the defect's site. At a charge of +1, with four unpaired electrons and 55% of the atoms' spin on one Ni, it has 4 O at 1.77 to 1.86 Å, where In had 4 O at 2.03 to 2.09 Å.", "In r²SCAN another spin lay about as low at a charge of +2. The hybrid may not have been run with that spin, so such a charge may be more stable than it seems here.", "HSE06 often makes so wide a gap too narrow, by a few tenths of an eV or, in the widest, by over 2 eV, so levels may lie further from one edge or both than is given, and one just inside the true gap may be missed."]}, "run_times": {"this_property": ["Our DFT code, r²SCAN single point (20 atoms, 32 k-points): 20 s on 4 vCPUs (Intel Xeon Platinum 8488C).", "Our DFT code, HSE06 single point with band energies (20 atoms, 16 k-points, bands at 2 k-points): 47 s on 16 vCPUs (AMD EPYC 9R45).", "Our DFT code, r²SCAN single point with band energies (20 atoms, 54 k-points, bands at 4 k-points): 64 s on 4 vCPUs (AMD EPYC 7R43).", "Our DFT code, r²SCAN DFPT Γ-point phonons, permittivity and Born charges with their ground state (20 atoms, 32 k-points, further k-points of its own for the field's response): 1.7 min on 16 vCPUs (AMD EPYC).", "pydefect, finite-size charge corrections, 58 runs: 2 to 4 s each on 4 vCPUs, summing to 2.5 min.", "Its runs, timed or not, include those on the perfect crystal, and the semilocal search for the defect's structures."]}}